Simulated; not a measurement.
{"formula": "Y3Te2S2", "space_group": "C2/m", "property": "Bader charges", "method": {"name": "r²SCAN+rVV10, with Bader's analysis of the density", "program": "our DFT code", "known_error": "In our tests on over 100 crystals, our DFT code's and VASP's mean charges of an element differed by 0.01 e in the median, and by about 0.3 e at most, in perchlorates, where our DFT code's match a calculation with all the electrons."}, "notes": ["A Bader charge is not an oxidation state: in a salt it's usually smaller, and in an alloy it also counts how the atoms share the space.", "Our own script averages the atoms' charges, and gives any maximum of the density on a bond between two like atoms of a non-metal or metalloid to those atoms.", "Electrons between the atoms, as in an electride, count as an atom's unless the density has a maximum there.", "The values leave out spin–orbit coupling."], "values": {"mean_charges_e": {"Y": 1.85, "Te": -1.25, "S": -1.52}, "mean_basin_volumes_Å3": {"Y": 15.6, "Te": 43.1, "S": 30.1}}, "structure": {"cell": {"a": 13.263, "b": 4.015, "c": 7.329, "beta": 98.06}, "sites": [["Y", "2a", 0, 0, 0], ["Y", "4i", 0.241, 0, 0.7612], ["Te", "4i", 0.1163, 0, 0.3809], ["S", "4i", 0.3704, 0, 0.0972]], "relaxed_in": "r²SCAN+rVV10", "starting_structure": "a calculated one from the Alexandria database"}, "ground_state": {"method": "r²SCAN+rVV10", "program": "our DFT code", "energy_above_hull_meV_per_atom": 32, "magnetic_order": "none"}, "run_times": {"this_property": ["Our DFT code, r²SCAN+rVV10 single point with Bader charges (7 atoms, 432 k-points): 12 s on 16 vCPUs (AMD EPYC)."]}}